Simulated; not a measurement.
{"material": "amorphous SiO₂/largely crystalline HfO₂ with an oxide layer of 50% Dy and 50% P", "family": "dipole layers between amorphous silica and largely crystalline hafnia", "design": {"dopant": "Dy", "codopant": "P", "share": 50}, "added_cations_1e14_per_cm2": {"Dy": 3.63, "P": 3.63}, "method": "Learned potentials made this structure. NEP89 quenched the two films, and PET-MAD relaxed them, and then, with every mass set to 25 u, melted the middle of the stack at 5000 K, held it at 3200 K for 4.5 ps, cooled it to 1400 K in 9 ps and then to 100 K, and relaxed it. r²SCAN in our DFT code at 500 eV (PAW, Γ point, dipole correction) then relaxed it for up to 12 steps, towards 0.12 eV/Å. Atoms tagged 0 stayed where the potentials put them, and those tagged 2 moved as one body. The undoped stacks' and crystalline oxides' values were calculated beforehand in our DFT code, with the same PAW files. A threshold shift is the vacuum step of a blank, which is the same stack with a layer of HfO₂, less this stack's. The learned potential is poor for open 4f shells, so it melted Y in place of Dy, and only the DFT relaxation tells the two apart. There Dy is trivalent, with its 4f electrons held in the core, so their levels are left out of the gap. In trials with P alone, no chain of bonds joined the silica to the hafnia in 3 of 16 cells. The shift of such a cell is that of two separate faces with the oxide between them, and not of a bonded gate stack.", "check_against_measurements": "This method missed its check: for six elements, differences between mean shifts were 0.32 V off, where 0.25 was allowed and predicting no change gives 0.44. That supports a large change's direction, and not its size. The other quantities are unchecked. Measured with Dy alone, in other stacks: about −0.25 V from a 1 nm cap, of which an unknown share reached the interface (Van Elshocht et al., Journal of Vacuum Science and Technology B 27, 209, 2009). No measured shift was compared for P.", "limits": "There is no silicon channel, gate metal or fixed charge, and the layer was put at the interface by hand. The potentials have no explicit long-range electrostatics. PET-MAD's energies favour large dipoles more than r²SCAN's do, so it probably exaggerates differences between layers. The slab's free faces can set its gap. The melt's height is fixed by an assumed volume for each oxide, which the added thickness mostly repeats.", "note": "This is one small glass. Its step scatters from glass to glass by 0.6 to 1.2 V, depending on the layer, so only the mean of many is a prediction. A state's shares are as our DFT code divides it among the atoms, and another division would give other shares.", "caution": "Some of these results are doubtful; see the notes after them.", "zero_of_the_shifts": "The blank only adds HfO₂ to HfO₂, which should shift nothing, yet its vacuum step lies 0.26 ± 0.05 V from that of the stack with no layer, for an unknown cause. So the zero of these shifts is unsure by about that much, and those from the blank were mostly more negative than the measured ones. This layer's mean shift is negative from the blank and positive from the stack with no layer, so the calculation doesn't show which way it moves a threshold.", "threshold_shift_of_all_cells_V": {"mean": -0.204, "standard_error": 0.08, "cells": 128, "mean_from_the_stack_with_no_layer": 0.061}, "r2SCAN": {"vacuum_step_hafnia_less_silica_eV": 0.65, "slab_gap_eV": 3.379, "highest_filled_state_shares": {"Si": 0.0, "O": 0.96, "Hf": 0.04, "P": 0.0, "Dy": 0.0}, "lowest_empty_state_shares": {"Si": 0.29, "O": 0.7, "Hf": 0.01, "P": 0.0, "Dy": 0.01}, "threshold_shift_V": -2.445, "largest_force_left_eV_per_angstrom": 0.111, "dopants": {"Dy": {"effective_coordination_number": 4.54, "oxygen_bond_angstrom": 2.218, "share_of_its_oxygens_on_Si": 0.0, "share_of_its_oxygens_on_Hf": 0.6}, "P": {"effective_coordination_number": 3.97, "oxygen_bond_angstrom": 1.542, "share_of_its_oxygens_on_Si": 0.0, "share_of_its_oxygens_on_Hf": 0.5}}, "Si_O_Si_bridges": 48, "oxygens_on_one_Si": 0, "O_O_bonds": 0}, "structure_from_the_learned_potentials": {"cell_angstrom": [10.5, 10.5, 30.0], "elements": "Si O O Si O O Si O O O O O O O O O O O Si Si O Si O O O O Si Si O O Si O O Si Si O Si O Si Si O O O O Si Si O O O O O O O Si Si O O O Si Si Si O O Si O O O Si O O O Si O O O O Hf O O O O Hf O O O O Hf O O O O O O Hf O Hf O O Hf O O O O Hf Hf Hf Hf Hf O Hf Hf Hf Hf O Hf Hf Hf O Hf O O O O Hf O Hf O O O O O O O O O O Hf O O Hf O Hf O O O O O P O P O O O O O Dy P Dy O O O O P Dy O O Dy O", "tags": "001001101000110110010000100110111011001001111000011011011100100101110101111211211112112222121222212212221121211121221122111221112212122211222112111111111111111111111111", "positions_angstrom": [[9.808, 4.388, 6.128], [6.827, 3.411, 7.922], [9.643, 6.641, 12.224], [0.954, 9.727, 6.576], [6.502, 7.398, 5.58], [4.886, 6.726, 10.019], [2.99, 4.509, 9.291], [2.878, 5.903, 8.484], [8.593, 7.599, 9.916], [0.759, 0.532, 5.59], [5.803, 4.938, 6.132], [9.678, 7.114, 7.584], [5.314, 5.578, 12.373], [4.319, 1.076, 11.705], [9.866, 4.404, 7.743], [3.01, 8.335, 9.338], [9.651, 1.257, 12.079], [4.779, 7.23, 7.417], [6.358, 0.833, 6.564], [8.651, 0.23, 11.298], [8.28, 4.0, 5.734], [10.03, 7.358, 6.02], [0.396, 3.266, 5.635], [7.738, 0.859, 7.462], [6.378, 4.474, 10.234], [0.888, 8.255, 5.894], [6.811, 3.658, 6.326], [9.648, 7.888, 11.132], [2.394, 9.872, 11.369], [4.859, 0.7, 7.28], [10.428, 4.023, 9.183], [3.069, 7.289, 11.781], [5.967, 2.985, 12.377], [3.263, 0.778, 7.714], [5.824, 3.391, 9.156], [3.297, 4.813, 10.874], [3.914, 7.117, 8.76], [10.159, 9.804, 7.598], [5.839, 1.59, 11.462], [6.037, 6.415, 6.775], [4.265, 3.652, 8.741], [2.34, 2.491, 17.135], [5.952, 1.963, 9.893], [1.543, 3.863, 9.136], [4.138, 6.133, 11.348], [0.844, 1.93, 6.44], [7.196, 6.24, 7.934], [6.655, 10.052, 5.582], [10.175, 5.834, 5.454], [1.708, 1.901, 11.452], [9.792, 5.178, 10.161], [2.39, 1.992, 7.003], [0.696, 8.035, 10.663], [2.878, 0.856, 10.942], [7.415, 8.677, 5.977], [9.059, 9.238, 11.816], [10.031, 2.696, 10.031], [3.119, 0.953, 9.336], [9.21, 0.554, 8.109], [8.287, 7.394, 8.352], [0.148, 2.405, 11.517], [6.299, 2.237, 5.719], [8.869, 8.301, 5.332], [2.277, 8.371, 10.805], [10.222, 1.77, 7.64], [7.943, 4.784, 12.334], [7.095, 0.586, 11.732], [6.422, 4.471, 11.838], [7.6, 8.695, 7.619], [8.916, 0.299, 9.693], [2.43, 9.941, 7.244], [9.48, 5.081, 11.755], [6.334, 10.238, 20.827], [10.005, 10.247, 21.052], [0.547, 8.501, 17.026], [6.283, 9.037, 24.656], [4.909, 3.671, 15.206], [2.605, 10.376, 21.005], [2.785, 9.04, 24.658], [2.616, 4.589, 18.493], [2.666, 5.42, 21.02], [6.358, 4.588, 18.001], [10.051, 5.643, 20.866], [4.53, 6.634, 22.654], [8.881, 8.079, 20.358], [7.004, 2.437, 17.796], [4.528, 2.637, 24.23], [9.781, 6.598, 24.615], [1.032, 9.359, 22.845], [2.782, 3.785, 24.668], [6.527, 0.513, 16.215], [6.279, 1.344, 24.601], [7.864, 4.334, 19.541], [2.782, 10.474, 23.125], [1.024, 1.389, 22.645], [6.284, 10.475, 23.128], [4.528, 1.384, 22.644], [4.317, 8.007, 20.071], [9.783, 10.479, 23.131], [9.783, 9.042, 24.663], [4.902, 6.072, 18.168], [4.533, 9.357, 22.839], [8.032, 1.388, 22.649], [4.533, 7.891, 24.235], [0.929, 1.195, 20.413], [8.209, 10.022, 20.069], [1.029, 2.637, 24.235], [3.729, 2.767, 18.743], [6.276, 3.785, 24.658], [1.19, 4.396, 19.921], [8.113, 6.197, 20.436], [9.012, 3.073, 18.516], [8.034, 7.891, 24.235], [5.087, 3.936, 19.577], [6.28, 5.225, 23.134], [2.78, 5.226, 23.14], [4.41, 6.022, 20.182], [8.156, 9.201, 18.11], [1.032, 7.893, 24.24], [9.78, 1.346, 24.606], [4.855, 3.396, 17.075], [5.924, 8.378, 17.313], [2.352, 2.672, 20.234], [9.782, 5.228, 23.141], [8.035, 6.637, 22.653], [1.516, 4.644, 16.501], [1.023, 0.413, 18.677], [8.897, 1.016, 18.987], [8.032, 4.111, 22.848], [8.036, 9.36, 22.842], [10.292, 2.885, 20.214], [2.782, 6.598, 24.611], [8.21, 4.468, 17.067], [2.778, 1.343, 24.596], [1.031, 4.112, 22.853], [6.285, 6.595, 24.606], [4.358, 6.687, 16.273], [4.332, 0.713, 18.668], [4.527, 4.108, 22.843], [8.03, 2.639, 24.235], [9.779, 3.788, 24.667], [4.385, 9.92, 20.217], [5.976, 5.4, 15.747], [1.028, 6.64, 22.657], [8.833, 1.69, 16.377], [1.433, 3.064, 15.017], [0.183, 4.19, 18.069], [1.795, 7.925, 17.66], [3.68, 1.816, 15.135], [7.284, 1.814, 16.381], [0.056, 5.423, 15.517], [1.525, 0.57, 15.712], [4.317, 8.304, 15.248], [7.447, 6.766, 18.502], [1.457, 7.403, 19.08], [0.501, 7.964, 20.894], [2.201, 1.924, 15.685], [4.519, 10.024, 16.486], [10.411, 3.848, 12.308], [6.24, 5.817, 21.023], [3.014, 8.845, 17.69], [3.416, 5.011, 15.373], [7.391, 7.986, 17.505], [10.205, 10.498, 17.14], [8.07, 7.57, 16.209], [6.821, 2.78, 15.243], [8.506, 5.582, 15.383], [2.269, 6.68, 16.825]]}, "structure_after_r2SCAN": {"cell_angstrom": [10.5, 10.5, 30.0], "elements": "Si O O Si O O Si O O O O O O O O O O O Si Si O Si O O O O Si Si O O Si O O Si Si O Si O Si Si O O O O Si Si O O O O O O O Si Si O O O Si Si Si O O Si O O O Si O O O Si O O O O Hf O O O O Hf O O O O Hf O O O O O O Hf O Hf O O Hf O O O O Hf Hf Hf Hf Hf O Hf Hf Hf Hf O Hf Hf Hf O Hf O O O O Hf O Hf O O O O O O O O O O Hf O O Hf O Hf O O O O O P O P O O O O O Dy P Dy O O O O P Dy O O Dy O", "tags": "001001101000110110010000100110111011001001111000011011011100100101110101111211211112112222121222212212221121211121221122111221112212122211222112111111111111111111111111", "positions_angstrom": [[9.808, 4.388, 6.128], [6.827, 3.411, 7.922], [9.632, 6.609, 12.182], [0.954, 9.727, 6.576], [6.502, 7.398, 5.58], [4.884, 6.724, 10.009], [2.992, 4.514, 9.3], [2.878, 5.903, 8.484], [8.586, 7.595, 9.909], [0.759, 0.532, 5.59], [5.803, 4.938, 6.132], [9.678, 7.114, 7.584], [5.35, 5.604, 12.327], [4.354, 1.026, 11.673], [9.866, 4.404, 7.743], [3.007, 8.337, 9.321], [9.693, 1.237, 12.066], [4.779, 7.23, 7.417], [6.358, 0.833, 6.564], [8.69, 0.216, 11.298], [8.28, 4.0, 5.734], [10.03, 7.358, 6.02], [0.396, 3.266, 5.635], [7.738, 0.859, 7.462], [6.407, 4.446, 10.235], [0.888, 8.255, 5.894], [6.811, 3.658, 6.326], [9.648, 7.869, 11.126], [2.378, 9.862, 11.346], [4.859, 0.7, 7.28], [10.434, 3.995, 9.18], [3.054, 7.289, 11.753], [5.907, 2.963, 12.337], [3.263, 0.778, 7.714], [5.823, 3.39, 9.157], [3.31, 4.817, 10.874], [3.914, 7.117, 8.76], [10.159, 9.804, 7.598], [5.866, 1.548, 11.416], [6.037, 6.415, 6.775], [4.265, 3.652, 8.741], [2.18, 1.516, 16.512], [5.96, 1.946, 9.857], [1.55, 3.863, 9.114], [4.144, 6.147, 11.358], [0.844, 1.93, 6.44], [7.196, 6.24, 7.934], [6.655, 10.052, 5.582], [10.175, 5.834, 5.454], [1.758, 1.904, 11.402], [9.764, 5.143, 10.135], [2.39, 1.992, 7.003], [0.688, 8.014, 10.627], [2.896, 0.83, 10.933], [7.415, 8.677, 5.977], [9.078, 9.223, 11.805], [10.073, 2.663, 10.028], [3.145, 0.935, 9.327], [9.21, 0.554, 8.109], [8.287, 7.394, 8.352], [0.199, 2.383, 11.528], [6.299, 2.237, 5.719], [8.869, 8.301, 5.332], [2.265, 8.36, 10.788], [10.222, 1.77, 7.64], [7.965, 4.675, 12.33], [7.129, 0.576, 11.688], [6.41, 4.467, 11.842], [7.6, 8.695, 7.619], [8.929, 0.287, 9.684], [2.43, 9.941, 7.244], [9.503, 5.053, 11.736], [6.221, 9.248, 20.234], [9.919, 9.234, 20.449], [0.406, 7.5, 16.426], [6.172, 8.053, 24.049], [4.788, 2.695, 14.631], [2.478, 9.389, 20.398], [2.674, 8.056, 24.05], [2.477, 3.598, 17.879], [2.539, 4.446, 20.412], [6.206, 3.566, 17.462], [9.943, 4.675, 20.253], [4.419, 5.65, 22.046], [8.767, 7.1, 19.759], [6.885, 1.383, 17.238], [4.417, 1.652, 23.622], [9.67, 5.614, 24.007], [0.921, 8.375, 22.237], [2.67, 2.801, 24.06], [6.372, -0.536, 15.656], [6.168, 0.36, 23.993], [7.729, 3.34, 18.981], [2.671, 9.49, 22.517], [0.913, 0.404, 22.037], [6.173, 9.491, 22.52], [4.416, 0.4, 22.037], [4.175, 7.041, 19.479], [9.672, 9.494, 22.523], [9.672, 8.058, 24.055], [4.786, 5.075, 17.599], [4.422, 8.373, 22.231], [7.921, 0.404, 22.041], [4.422, 6.906, 23.627], [0.806, 0.203, 19.804], [8.099, 9.041, 19.509], [0.918, 1.652, 23.627], [3.583, 1.774, 18.145], [6.165, 2.801, 24.05], [1.06, 3.41, 19.334], [8.002, 5.222, 19.836], [8.878, 2.074, 17.973], [7.923, 6.907, 23.628], [4.938, 2.927, 19.009], [6.169, 4.241, 22.526], [2.669, 4.242, 22.533], [4.288, 5.06, 19.611], [7.979, 8.254, 17.56], [0.921, 6.908, 23.632], [9.669, 0.362, 23.998], [4.733, 2.392, 16.506], [5.741, 7.417, 16.792], [2.217, 1.693, 19.637], [9.671, 4.244, 22.534], [7.924, 5.652, 22.045], [1.388, 3.66, 15.932], [0.942, -0.545, 18.048], [8.839, 0.012, 18.411], [7.921, 3.126, 22.24], [7.925, 8.375, 22.235], [10.162, 1.904, 19.653], [2.671, 5.613, 24.003], [8.049, 3.43, 16.514], [2.667, 0.359, 23.988], [0.92, 3.128, 22.245], [6.174, 5.611, 23.998], [4.233, 5.712, 15.713], [4.19, -0.279, 18.07], [4.416, 3.124, 22.235], [7.919, 1.655, 23.627], [9.668, 2.803, 24.059], [4.271, 8.951, 19.636], [5.848, 4.417, 15.157], [0.917, 5.655, 22.049], [8.677, 0.627, 15.753], [1.269, 2.089, 14.387], [0.043, 3.164, 17.482], [1.652, 6.926, 17.063], [3.521, 0.838, 14.53], [7.137, 0.763, 15.82], [-0.081, 4.51, 15.025], [1.354, -0.396, 15.081], [4.196, 7.31, 14.658], [7.334, 5.8, 17.895], [1.317, 6.403, 18.476], [0.386, 6.98, 20.309], [2.042, 0.951, 15.069], [4.362, 9.052, 15.905], [10.46, 3.843, 12.261], [6.126, 4.858, 20.403], [2.872, 7.84, 17.079], [3.291, 4.021, 14.793], [7.217, 7.05, 16.947], [10.093, 9.513, 16.549], [7.871, 6.698, 15.62], [6.641, 1.71, 14.681], [8.362, 4.693, 14.948], [2.14, 5.688, 16.23]]}, "notes_on_the_results": {"known_limit": "Where our DFT code holds a lanthanide's 4f shell in the core, it uses pslibrary's PAW files with an added f projector. That projector was set by agreement with VASP, so a repeat in VASP isn't wholly independent. "}, "run_times": ["melt and quench of 2 cells with the learned potential PET-MAD, 64 runs (168 atoms): 2,572 to 6,268 s each on 4 vCPUs (AMD EPYC, Intel Xeon).", "r²SCAN relaxation in our DFT code, 128 runs (168 atoms): 143 to 1,090 s each on 16 vCPUs (AMD EPYC, Intel Xeon).", "HSE06 single point in our DFT code, 4 runs (168 atoms): 658 to 1,428 s each on 16 vCPUs (AMD EPYC, Intel Xeon)."]}